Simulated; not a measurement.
{"formula": "Au8Zn2Al3", "space_group": "Cmmm", "property": "electric field gradients and quadrupole couplings", "method": {"name": "r²SCAN", "program": "dft", "known_error": "These runs use's own PAW data, which differ from the ground state's."}, "notes": ["The gradients are for atoms at rest. Vzz is the tensor's principal value of largest size. A coupling is the size of eQVzz/h, for the isotope's tabulated quadrupole moment Q (Stone, IAEA, INDC(NDS)-0833, 2021). A site's number counts its element's sites in the structure's order.", "Spin–orbit coupling is left out, which can move the gradients at and beside Au. In our tests it moved some heavy elements' by next to nothing, and Bi's in Bi₂Se₃ by over half."], "caution": "Some of these results are doubtful; see the notes after them.", "values": {"sites": {"Au1": {"Vzz_1e21_V_per_m2": -8.5, "asymmetry": 0.93, "Vzz_axis": "along c", "isotope": "197Au", "quadrupole_coupling_size_MHz": 112, "highest_NQR_line_MHz": 63.8}, "Au2": {"Vzz_1e21_V_per_m2": 12.3, "asymmetry": 0.48, "Vzz_axis": "along a", "isotope": "197Au", "quadrupole_coupling_size_MHz": 162, "highest_NQR_line_MHz": 84.1}, "Au3": {"Vzz_1e21_V_per_m2": 10.2, "asymmetry": 0.05, "Vzz_axis": "at 89° to its shortest bond (to Al)", "isotope": "197Au", "quadrupole_coupling_size_MHz": 135, "highest_NQR_line_MHz": 67.4}, "Zn": {"Vzz_1e21_V_per_m2": 3.32, "asymmetry": 0.36, "isotope": "67Zn", "quadrupole_coupling_size_MHz": 9.79, "highest_NQR_line_MHz": 2.87}, "Al1": {"Vzz_1e21_V_per_m2": -0.35, "asymmetry": 0.08, "isotope": "27Al", "quadrupole_coupling_size_MHz": 1.23, "highest_NQR_line_MHz": 0.368}, "Al2": {"Vzz_1e21_V_per_m2": 1.53, "asymmetry": 0.69, "isotope": "27Al", "quadrupole_coupling_size_MHz": 5.42, "highest_NQR_line_MHz": 1.51}}}, "structure": {"cell": {"a": 7.872, "b": 13.048, "c": 4.442}, "sites": [["Au", "4i", 0, 0.1574, 0], ["Au", "4i", 0, 0.3837, 0], ["Au", "8q", 0.2216, 0.1133, 0.5], ["Zn", "4j", 0, 0.2686, 0.5], ["Al", "2c", 0.5, 0, 0.5], ["Al", "4g", 0.2084, 0, 0]], "relaxed_in": "r²SCAN", "starting_structure": "a calculated one from the Alexandria database"}, "ground_state": {"method": "r²SCAN", "program": "dft", "energy_above_hull_meV_per_atom": 52, "magnetic_order": "none"}, "notes_on_the_results": {"notes": ["By Löwdin's projections in the DFT code, Au1's d orbitals hold 9.70 electrons, and dxy + dx²−y² − (dxz + dyz)/2 − dz² is 0.00, with z along the axis of Vzz; Au2's d orbitals hold 9.68 electrons, and dxy + dx²−y² − (dxz + dyz)/2 − dz² is −0.02, with z along the axis of Vzz; Au3's d orbitals hold 9.70 electrons, and dxy + dx²−y² − (dxz + dyz)/2 − dz² is −0.05, with z along the axis of Vzz. These counts move charge from anions to cations, so they compare only between sites with like neighbours, and to about 0.03 electron. A positive imbalance makes Vzz more positive, but uneven p orbitals, which aren't counted, often outweigh it.", "The gradient at Au1, Au2 and Au3 is less sure than the known error says. Those of linear gold(I) were 11 to 38% too small, and those of square-planar gold(III) up to 1.9 mm/s off, most of all where the measured one is near zero.", "At Zn, Al1 and Al2, a coarser mesh of k-points may change the gradient by up to a quarter, or by 0.04 × 10²¹ V/m² where it is small.", "Where the asymmetry is near 1, Vzz's sign and axis say little."]}, "run_times": {"this_property": ["r²SCAN single point with electric field gradients (13 atoms, 840 k-points): 96 s on 4 vCPUs (Intel Xeon).", "r²SCAN single point with electric field gradients on a coarser k-mesh as a check (13 atoms, 384 k-points): 58 s on 4 vCPUs (Intel Xeon).", "r²SCAN single point (13 atoms, 384 k-points): 11 s on 16 vCPUs (AMD EPYC).", "Together these used 13 vCPU-minutes."]}}